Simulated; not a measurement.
{"formula": "C14H20Cl4N2O4U", "space_group": "P-1", "property": "Bader charges", "method": {"name": "r²SCAN+rVV10, with Bader's analysis of the density", "program": "our DFT code", "known_error": "In our tests on over 100 crystals, our DFT code's and VASP's mean charges of an element differed by 0.01 e in the median, and by about 0.3 e at most, in perchlorates, where our DFT code's match a calculation with all the electrons."}, "notes": ["Sites are numbered by element in the order of the structure's list, and are given only where an element's atoms differ by 0.05 e or more.", "A Bader charge is not an oxidation state: in a salt it's usually smaller, and in an alloy it also counts how the atoms share the space.", "Our own script averages the atoms' charges, and gives any maximum of the density on a bond between two like atoms of a non-metal or metalloid to those atoms.", "The values leave out spin–orbit coupling.", "The remaining notes are on the crystal's structure and ground state.", "In a crystal of molecules, the gap in r²SCAN+rVV10 was typically 35 to 45% narrower than by G₀W₀ in our tests.", "With spin–orbit coupling a gap in r²SCAN+rVV10 is usually too narrow, so it needn't be nearer the real one than the gap without."], "values": {"mean_charges_e": {"N": -1.37, "H": 0.14, "U": 2.88, "C": 0.28, "O": -1.03, "Cl": -0.68}, "charges_of_unlike_sites_e": {"H1": 0.16, "H2": 0.54, "H3": 0.15, "H4": 0.06, "H5": 0.11, "H6": 0.11, "H7": 0.03, "H8": 0.06, "H9": 0.13, "H10": 0.06, "C1": 0.48, "C2": 0.47, "C3": 0.03, "C4": 0.03, "C5": 0.47, "C6": -0.01, "C7": 0.45, "O1": -0.93, "O2": -1.12}, "mean_basin_volumes_Å3": {"N": 13.6, "H": 5.7, "U": 16.1, "C": 9.7, "O": 14.8, "Cl": 32.9}}, "structure": {"cell": {"a": 7.626, "b": 8.494, "c": 9.11, "alpha": 63.63, "beta": 67.88, "gamma": 83.38}, "sites": [["N", "2i", 0.0365, 0.3415, 0.3179], ["H", "2i", 0.0186, 0.5663, 0.1066], ["H", "2i", 0.0958, 0.6367, 0.6053], ["H", "2i", 0.0613, 0.1179, 0.5272], ["H", "2i", 0.2152, 0.3402, 0.5781], ["H", "2i", 0.3218, 0.5179, 0.897], ["H", "2i", 0.3683, 0.0501, 0.3368], ["H", "2i", 0.3643, 0.4887, 0.3616], ["H", "2i", 0.4597, 0.7727, 0.5242], ["H", "2i", 0.498, 0.2515, 0.0166], ["H", "2i", 0.4905, 0.2557, 0.6706], ["U", "1a", 0, 0, 0], ["C", "2i", 0.1034, 0.4554, 0.1471], ["C", "2i", 0.1268, 0.1989, 0.3872], ["C", "2i", 0.2708, 0.4263, 0.0352], ["C", "2i", 0.295, 0.1645, 0.2807], ["C", "2i", 0.3449, 0.4258, 0.5018], ["C", "2i", 0.3673, 0.2786, 0.1023], ["C", "2i", 0.4864, 0.6769, 0.4699], ["O", "2i", 0.1578, 0.1861, 0.9099], ["O", "2i", 0.3196, 0.5594, 0.562], ["Cl", "2i", 0.1804, 0.8056, 0.2177], ["Cl", "2i", 0.2269, 0.8972, 0.7564]], "relaxed_in": "r²SCAN+rVV10", "starting_structure": "a measured one from the Crystallography Open Database"}, "ground_state": {"method": "r²SCAN+rVV10", "program": "our DFT code", "energy_above_hull_meV_per_atom": 180, "magnetic_order": "none"}, "run_times": {"this_property": ["Our DFT code, r²SCAN+rVV10 single point with Bader charges (45 atoms, 96 k-points): 46 s on 16 vCPUs (AMD EPYC)."]}}